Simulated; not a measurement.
{"series": "Crystals in P6_3/mcm with 4+6 Hf, 6 Sb and 2 X in the primitive cell: Hall coefficients", "what_changes": "the element X, and at times its site or the structure's type", "about": "These values are gathered from the members' own records, and the series may have further members that aren't given here. A pair of members is compared in the methods that have both. The methods disagree on it if two put it in opposite orders, each by more than any stated margin, and it's otherwise too close to tell if one is within that margin. Signs are counted likewise. A percentage is null where the mean size is within the margin. Agreement between methods doesn't show that they're right.", "quantities": [{"quantity": "the mean weak-field Hall coefficient at 295 K, for equal mean free paths, in 1e-10 m³/C", "methods_and_checks": ["Plane-wave PAW DFT, on perfect crystals at zero pressure, some of which may really be disordered, or stable only at another pressure or temperature. The main method is r²SCAN. Every method takes the main one's 0 K lattice. The transport is semiclassical, and the scattering isn't calculated: all states are assumed to have equal paths. The mean is a third of the Hall tensor's trace, and is negative for electrons. Our Hall coefficients missed their lab check, which was fixed beforehand for equal paths. In 15 nonmagnetic compounds at room temperature, two of them silicides and none an aluminide, the main method's differed from the measured ones by a median 59%, with one sign wrong, and 5 of 14 elements' signs were wrong too. For equal times the compounds' differed by 57%, with no sign wrong. With the phonons' own scattering they differed by 39%, with no sign wrong, in the 14 that gave a value. Most of the measurements are of films or were read off figures, and three doubtful ones were left out. Other studies of three of our worst misses, which we looked for only afterwards, differ from those used by up to tenfold and lie nearer to ours, so these figures may overstate our errors up to twofold."], "members": [{"member": "Hf5NiSb3 (P6_3/mcm)", "note": "In HSE06 the program warned of a possible lower state, with a gap or unpaired spins, though true metals can get that warning too. None was searched for. The mean Hall coefficient's sign depends on the scattering: r²SCAN's for equal paths is the opposite of that for equal times, and so may be wrong. In r²SCAN its ρλ differs 3.3-fold between directions, so a polycrystal's Hall coefficient can lie far from this mean.", "r²SCAN": 2.89, "PBEsol": 2.07, "LAK": 2.6, "HSE06": 3.78, "r²SCAN with spin–orbit coupling": 2.0}, {"member": "Hf5CuSb3 (P6_3/mcm)", "note": "In HSE06 the program warned of a possible lower state, with a gap or unpaired spins, though true metals can get that warning too. None was searched for. In r²SCAN its ρλ differs 2.8-fold between directions, so a polycrystal's Hall coefficient can lie far from this mean.", "r²SCAN": -4.9, "PBEsol": -5.86, "LAK": -4.44, "HSE06": -4.54, "r²SCAN with spin–orbit coupling": -6.0}, {"member": "Hf5ZnSb3 (P6_3/mcm)", "note": "In HSE06 the program warned of a possible lower state, with a gap or unpaired spins, though true metals can get that warning too. None was searched for. In r²SCAN its bands' parts of the mean Hall coefficient for equal paths nearly cancel, so unequal scattering could change even its sign.", "r²SCAN": -0.785, "PBEsol": -1.4, "LAK": -0.509, "HSE06": -0.101, "r²SCAN with spin–orbit coupling": 1.71}], "agreement": {"margin": 0.05, "all methods": {"on_each_member's_sign": {"agree": 2, "disagree": 1}, "on_each_pair's_order": {"agree": 3, "disagree": 0}}, "PBEsol against r²SCAN": {"on_each_member's_sign": {"agree": 3, "disagree": 0}, "on_each_pair's_order": {"agree": 3, "disagree": 0}, "mean_difference": -0.798, "mean_absolute_difference_as_percent_of_the_mean_size": 27.9, "mean_absolute_difference_in_changes_between_members_as_percent_of_their_mean_size": 4.4}, "LAK against r²SCAN": {"on_each_member's_sign": {"agree": 3, "disagree": 0}, "on_each_pair's_order": {"agree": 3, "disagree": 0}, "mean_difference": 0.149, "mean_absolute_difference_as_percent_of_the_mean_size": 12.0, "mean_absolute_difference_in_changes_between_members_as_percent_of_their_mean_size": 9.6}, "HSE06 against r²SCAN": {"on_each_member's_sign": {"agree": 3, "disagree": 0}, "on_each_pair's_order": {"agree": 3, "disagree": 0}, "mean_difference": 0.645, "mean_absolute_difference_as_percent_of_the_mean_size": 22.6, "mean_absolute_difference_in_changes_between_members_as_percent_of_their_mean_size": 6.8}, "r²SCAN with spin–orbit coupling against r²SCAN": {"on_each_member's_sign": {"agree": 2, "disagree": 1}, "on_each_pair's_order": {"agree": 3, "disagree": 0}, "mean_difference": 0.168, "mean_absolute_difference_as_percent_of_the_mean_size": 52.3, "mean_absolute_difference_in_changes_between_members_as_percent_of_their_mean_size": 46.1}}}, {"quantity": "the mean weak-field Hall coefficient at 295 K, for equal relaxation times, in 1e-10 m³/C", "methods_and_checks": ["Plane-wave PAW DFT, on perfect crystals at zero pressure, some of which may really be disordered, or stable only at another pressure or temperature. The main method is r²SCAN. Every method takes the main one's 0 K lattice. The transport is semiclassical, and the scattering isn't calculated: all states are assumed to have equal times. The mean is a third of the Hall tensor's trace, and is negative for electrons. Our Hall coefficients missed their lab check, which was fixed beforehand for equal paths. In 15 nonmagnetic compounds at room temperature, two of them silicides and none an aluminide, the main method's differed from the measured ones by a median 59%, with one sign wrong, and 5 of 14 elements' signs were wrong too. For equal times the compounds' differed by 57%, with no sign wrong. With the phonons' own scattering they differed by 39%, with no sign wrong, in the 14 that gave a value. Most of the measurements are of films or were read off figures, and three doubtful ones were left out. Other studies of three of our worst misses, which we looked for only afterwards, differ from those used by up to tenfold and lie nearer to ours, so these figures may overstate our errors up to twofold."], "members": [{"member": "Hf5NiSb3 (P6_3/mcm)", "note": "In HSE06 the program warned of a possible lower state, with a gap or unpaired spins, though true metals can get that warning too. None was searched for. The mean Hall coefficient's sign depends on the scattering: r²SCAN's for equal paths is the opposite of that for equal times, and so may be wrong. In r²SCAN its ρλ differs 3.3-fold between directions, so a polycrystal's Hall coefficient can lie far from this mean.", "r²SCAN": -3.0, "PBEsol": -2.98, "LAK": -3.59, "HSE06": -3.01, "r²SCAN with spin–orbit coupling": -1.77}, {"member": "Hf5CuSb3 (P6_3/mcm)", "note": "In HSE06 the program warned of a possible lower state, with a gap or unpaired spins, though true metals can get that warning too. None was searched for. In r²SCAN its ρλ differs 2.8-fold between directions, so a polycrystal's Hall coefficient can lie far from this mean.", "r²SCAN": -3.71, "PBEsol": -4.56, "LAK": -3.65, "HSE06": -3.59, "r²SCAN with spin–orbit coupling": -2.54}, {"member": "Hf5ZnSb3 (P6_3/mcm)", "note": "In HSE06 the program warned of a possible lower state, with a gap or unpaired spins, though true metals can get that warning too. None was searched for. In r²SCAN its bands' parts of the mean Hall coefficient for equal paths nearly cancel, so unequal scattering could change even its sign.", "r²SCAN": -1.62, "PBEsol": -1.78, "LAK": -1.18, "HSE06": -0.385, "r²SCAN with spin–orbit coupling": -2.07}], "agreement": {"margin": 0.05, "all methods": {"on_each_member's_sign": {"agree": 3, "disagree": 0}, "on_each_pair's_order": {"agree": 2, "disagree": 1}}, "PBEsol against r²SCAN": {"on_each_member's_sign": {"agree": 3, "disagree": 0}, "on_each_pair's_order": {"agree": 3, "disagree": 0}, "mean_difference": -0.33, "mean_absolute_difference_as_percent_of_the_mean_size": 12.4, "mean_absolute_difference_in_changes_between_members_as_percent_of_their_mean_size": 41.6}, "LAK against r²SCAN": {"on_each_member's_sign": {"agree": 3, "disagree": 0}, "on_each_pair's_order": {"agree": 3, "disagree": 0}, "mean_difference": -0.03, "mean_absolute_difference_as_percent_of_the_mean_size": 13.1, "mean_absolute_difference_in_changes_between_members_as_percent_of_their_mean_size": 49.3}, "HSE06 against r²SCAN": {"on_each_member's_sign": {"agree": 3, "disagree": 0}, "on_each_pair's_order": {"agree": 3, "disagree": 0}, "mean_difference": 0.448, "mean_absolute_difference_as_percent_of_the_mean_size": 16.4, "mean_absolute_difference_in_changes_between_members_as_percent_of_their_mean_size": 59.6}, "r²SCAN with spin–orbit coupling against r²SCAN": {"on_each_member's_sign": {"agree": 3, "disagree": 0}, "on_each_pair's_order": {"agree": 2, "disagree": 1}, "mean_difference": 0.65, "mean_absolute_difference_as_percent_of_the_mean_size": 34.2, "mean_absolute_difference_in_changes_between_members_as_percent_of_their_mean_size": 80.4}}}, {"quantity": "the transverse magnetoresistance at 295 K, in 10 T and for a path of 10 nm, in %", "methods_and_checks": ["Plane-wave PAW DFT, on perfect crystals at zero pressure, some of which may really be disordered, or stable only at another pressure or temperature. The main method is r²SCAN. Every method takes the main one's 0 K lattice. The transport is semiclassical, and the scattering isn't calculated: all states are assumed to have equal paths. It's a mean over three axes at right angles, and has no lab check."], "members": [{"member": "Hf5NiSb3 (P6_3/mcm)", "note": "In HSE06 the program warned of a possible lower state, with a gap or unpaired spins, though true metals can get that warning too. None was searched for.", "r²SCAN": 3.7, "PBEsol": 3.7, "LAK": 3.9, "HSE06": 3.9, "r²SCAN with spin–orbit coupling": 3.3}, {"member": "Hf5CuSb3 (P6_3/mcm)", "note": "In HSE06 the program warned of a possible lower state, with a gap or unpaired spins, though true metals can get that warning too. None was searched for.", "r²SCAN": 2.9, "PBEsol": 2.8, "LAK": 3.0, "HSE06": 2.9, "r²SCAN with spin–orbit coupling": 2.7}, {"member": "Hf5ZnSb3 (P6_3/mcm)", "note": "In HSE06 the program warned of a possible lower state, with a gap or unpaired spins, though true metals can get that warning too. None was searched for.", "r²SCAN": 4.7, "PBEsol": 4.5, "LAK": 4.6, "HSE06": 4.7, "r²SCAN with spin–orbit coupling": 3.1}], "agreement": {"margin": 0.01, "all methods": {"on_each_member's_sign": {"agree": 3, "disagree": 0}, "on_each_pair's_order": {"agree": 2, "disagree": 1}}, "PBEsol against r²SCAN": {"on_each_member's_sign": {"agree": 3, "disagree": 0}, "on_each_pair's_order": {"agree": 3, "disagree": 0}, "mean_difference": -0.1, "mean_absolute_difference_as_percent_of_the_mean_size": 2.7, "mean_absolute_difference_in_changes_between_members_as_percent_of_their_mean_size": 11.1}, "LAK against r²SCAN": {"on_each_member's_sign": {"agree": 3, "disagree": 0}, "on_each_pair's_order": {"agree": 3, "disagree": 0}, "mean_difference": 0.0667, "mean_absolute_difference_as_percent_of_the_mean_size": 3.5, "mean_absolute_difference_in_changes_between_members_as_percent_of_their_mean_size": 16.7}, "HSE06 against r²SCAN": {"on_each_member's_sign": {"agree": 3, "disagree": 0}, "on_each_pair's_order": {"agree": 3, "disagree": 0}, "mean_difference": 0.0667, "mean_absolute_difference_as_percent_of_the_mean_size": 1.8, "mean_absolute_difference_in_changes_between_members_as_percent_of_their_mean_size": 11.1}, "r²SCAN with spin–orbit coupling against r²SCAN": {"on_each_member's_sign": {"agree": 3, "disagree": 0}, "on_each_pair's_order": {"agree": 2, "disagree": 1}, "mean_difference": -0.733, "mean_absolute_difference_as_percent_of_the_mean_size": 19.5, "mean_absolute_difference_in_changes_between_members_as_percent_of_their_mean_size": 77.8}}}]}